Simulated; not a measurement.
{"series": "The hops that limit the travel of guests with a vacancy of Si in 4H-SiC, at the charge 0", "what_changes": "the guest", "about": "These values are gathered from the members' own records, and the series may have further members that aren't given here. A pair of members is compared in the methods that have both. The methods disagree on it if two put it in opposite orders, each by more than any stated margin, and it's otherwise too close to tell if one is within that margin. Signs are counted likewise. A percentage is null where the mean size is within the margin. Agreement between methods doesn't show that they're right.", "quantities": [{"quantity": "the migration volume, in Å³", "methods_and_checks": ["Plane-wave PAW DFT, from supercells' stresses, with each method on its own lattice. This kind missed its check against measurements. The main methods missed five measured migration volumes, all small, by 93% of their mean size on average. Only one was in a host with a gap, germanium, where r²SCAN has the right sign but over twice the size. No saddle's anisotropy was checked. A migration volume can depend on the supercell's size, mostly in oxides and Ge. In r²SCAN a larger supercell changed 13 of 77 migration volumes by over 10% and 0.5 Å³, with a median of 19% among those. Ten of them were among the 32 in oxides, and two among the five in Ge."], "members": [{"member": "B on a site of Si paired with a vacancy of Si", "note": "The atom that moves most is Si.", "r²SCAN": 14.0, "HSE06": 14.4, "DD-r²SCAN": 14.4}, {"member": "Ge on a site of Si paired with a vacancy of Si", "note": "The atom that moves most is Si.", "r²SCAN": 10.5, "HSE06": 10.8, "PBEsol": 10.0}, {"member": "Sn on a site of Si paired with a vacancy of Si", "note": "The atom that moves most is Si.", "r²SCAN": 11.8, "HSE06": 12.0, "PBEsol": 11.1}], "agreement": {"margin": 0.7, "all methods": {"on_each_member's_sign": {"agree": 3, "disagree": 0}, "on_each_pair's_order": {"agree": 3, "disagree": 0}}, "HSE06 against r²SCAN": {"on_each_member's_sign": {"agree": 3, "disagree": 0}, "on_each_pair's_order": {"agree": 3, "disagree": 0}, "mean_difference": 0.3, "mean_absolute_difference_as_percent_of_the_mean_size": 2.5, "mean_absolute_difference_in_changes_between_members_as_percent_of_their_mean_size": 5.7}, "PBEsol against r²SCAN": {"on_each_member's_sign": {"agree": 2, "disagree": 0}, "on_each_pair's_order": {"agree": 1, "disagree": 0}, "mean_difference": -0.6, "mean_absolute_difference_as_percent_of_the_mean_size": 5.4, "mean_absolute_difference_in_changes_between_members_as_percent_of_their_mean_size": 15.4}}}]}